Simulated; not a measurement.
{"film": "amorphous In–Ga oxide (In:Ga = 1:1)", "defect": "one added H", "series": "Added H atoms in amorphous In–Ga oxide (In:Ga = 1:1), from site to site", "method": "Plane-wave PAW DFT in our DFT code, at the one k-point (¼, ¼, ¼) and at the film's own fixed lattice. r²SCAN found the structures, with the middle of a smooth cutoff at 330 eV in the searches and then at 540 eV. HSE06, DD-PBE0 and HISS are single points at those structures, at 510 eV. DD-PBE0 has 1/ε∞ = 0.275 of exact exchange, by the film's calculated ε∞, and HISS is a double range-separated hybrid. An even number of electrons was relaxed without spin, and then tested for a lower magnetic state in r²SCAN, but in the hybrids only at saddles with a narrow gap. \"HSE06, relaxed\" is no single point, but has each structure converged again in HSE06. At each charge DFT relaxed starting structures about the site, and for a full shell that stayed there a learned potential proposed more. The lowest form at the site was taken, which needn't be the lowest in the cell. Where hops were searched, it then settled, step by step, into any lower minimum that it reaches with its electrons kept, either over less than 0.2 eV or, if that minimum is no hop away, by a way no higher than its lowest hop. Values are for the settled form unless they say otherwise. H was searched throughout one sphere, of radius 3.5 Å about an O, so its forms lie at different places. At +1 it's a hydroxyl. At −1 it was searched as H⁻ on metal, and separately as a hydroxyl beside two electrons that metals trap within 4.2 Å of the H, and a level takes the lower of those in each method unless it says otherwise. That second search mostly began by drawing two metals together as the O between them made way. It had no learned potential, hops or settling, so how fast its form arises is unknown, and charge 0 wasn't started from it. A hop moves an O or H by over 1.5 Å to another site, or changes what an H is bonded to. It keeps any trapped electrons at every minimum and saddle on its way, and in r²SCAN has a barrier back of at least 0.15 eV. Its barrier is r²SCAN's highest saddle over the start, with no zero-point energy or correction for images. Where it has several, those within 0.1 eV of that one were tested too, and some lower ones, as where its prefactor is large. Its rate adds the waiting time over any of them that lengthens the wait by a quarter or more in some method. An untested one may still be the slowest. A rate is along that one way, and counts no time in any minimum but the start. A hop's end may fall further. A single hop may be undone, so these aren't the activation energies of diffusion. Climbing-image nudged elastic bands (NEBs) ran towards the likeliest neighbouring minima. A saddle was sought at each hump, and any that converged was relaxed down both sides, until saddles, or NEBs with no hump, joined the two ends, or a few rounds had run. The lowest hops found are given, with each sort of end in turn. Rates are from harmonic transition-state theory with quantum modes and no thermal expansion, times Skodje and Truhlar's tunnelling factor for a parabolic barrier. A prefactor is one saddle's rate divided by exp(−barrier/kT), so it includes the zero-point energy, which the barrier leaves out. Every method's rate has r²SCAN's prefactor, in which any other mode within 15 cm⁻¹ of zero counts as 15. The modes are the whole cell's, at the lower cutoff. Structures and charges are r²SCAN's. In, Ga and Zn count as bonded to O within 2.65, 2.35 and 2.5 Å, and to H within 2.45, 2.2 and 2.25. A bond to O is broken or made if it passes that by 0.15 Å on both sides. Coordinates are in Å from the O, the vacant site, the H or the middle of two H.", "film's_making": "The film is modelled by 8 cubic, periodic and stoichiometric cells of 180 atoms, with no surface and no hydrogen of their own. A learned potential cooled each from a melt, at 10 K/ps from 1,900 to 700 K, at no pressure. r²SCAN relaxed the cells to zero pressure, though a cube keeps a shear stress of about 1 GPa, and aged them: it put a vacancy (neutral, and +2) or a proton at each O, or a hydride beside each metal atom, relaxed, undid that and relaxed again, and kept any form that was over 0.04 eV lower with no O–O or metal–metal bond. A wider search can still find lower ones. A sputtered or ALD film isn't made so, and its structure may differ.", "known_errors": "At 34 sites r²SCAN's search was repeated with twice the effort and another seed. Of their 50 lowest barriers, 37 stayed within 0.05 eV. The rest moved by a median of 24%, and three several-fold, mostly as the defect began in another form. At the full cutoff and with opposite finite differences, 12 hops' r²SCAN prefactors moved by 0.08 of a decade (root mean square; 20%), but the harmonic approximation itself wasn't tested. Converged again in cells eight times as large, in r²SCAN at the lower cutoff, 61 barriers moved by 0.10 eV (root mean square; 12% of their mean), and most where the defect rearranges the film widely. Nine more had saddles whose filled level lay over r²SCAN's conduction edge or within 0.3 eV of it, and at least four of those ionised. Even with their electrons kept at the defect, the nine fell by 25% on average (17% in HSE06 at those structures), and two by over 75%. At the same structures, 31 r²SCAN barriers differed in VASP by 0.05 eV (root mean square; 6%). Against the RPA at the same structures, 36 barriers of defects with H were on average 12% lower in r²SCAN, and 7 to 8% in HSE06 and DD-PBE0, while HISS's scattered by 12%. For 24 of bare vacancies, the root mean square difference was 5% in HSE06 and DD-PBE0, 10% in r²SCAN and 14% in HISS. ", "lab_check": "We found no measurement of single hops in a film, or of H⁻'s, so only H⁺'s long-range diffusion was tested. For H⁺ in crystalline In₂O₃, HSE06's diffusivity at 450 °C was 6 times the measured one, within our bar of 30 times, but its activation energy was 44% (0.21 eV) too high, which misses our bar of 25%. In amorphous InGaZnO₄, HSE06's diffusivity (a geometric mean of eight cells) was off from four measured ones by a factor of 12 (from the logarithms' root mean square), within the bar of 30, being about 12 times too low at 100 °C and 19 times too high at 400. Its activation energy was 54% (0.44 eV) over the slope through those four, which misses the bar of 25%, and the other methods' were 46 to 68% over. The search was widened after the first comparison, in which HSE06 had a factor of 14 and 61%. The four are from one study, by way of a later paper's figure, of films rich in H whose ratio we took to be 1:1:1, and don't lie on one line: deuterium's slope up to 200 °C is 0.89 eV, and H's from 300 °C is 1.29. In crystalline ZnO, where we set no bar as measured slopes disagree, HSE06's diffusivity at 300 °C was about 85 times two measured ones, which traps may lower. Models of films' anneals and transistors' drift that were built on like calculations have missed their tests against measurements.", "cell": {"atoms": "In36 Ga36 O108", "side_Å": 13.26, "film's_density_g/cm³": 6.02}, "site": "cell 7, site 74, an O that was chosen at random, apart from its cell's others", "charges": [{"charge": "+1", "start": {"hydrogen_is": "a hydroxyl", "hydrogen": [{"nearest_O_Å": 0.973, "next_O_Å": 1.8, "between_those_O_Å": 2.59, "nearest_O's_metals": "In at 2.11 Å (5 O), In at 2.12 Å (6 O)", "Bader_charge_e": 0.62}]}, "search": "15 relaxations at neighbouring places, 46 NEBs and 23 saddles", "hops": [{"hop": "the proton moves to another O", "saddles_on_the_way": 1, "H_moves_Å": [2.57], "film's_change": {"furthest_move": "In by 0.51 Å", "move_over_0.5_Å": "1 In", "bonds_broken": "1 In–O"}, "saddle": {"its_unstable_mode_moves_most": "H", "hydrogen": [{"nearest_O_Å": 1.166, "next_O_Å": 1.29, "between_those_O_Å": 2.37, "nearest_O's_metals": "Ga at 1.91 Å (4 O), In at 2.28 Å (5 O), In at 2.36 Å (6 O)", "Bader_charge_e": 0.61}], "atoms_within_3.5_Å_of_the_moving_H_xyz": "H 0.00 0.00 0.00; O 0.48 0.33 1.01; O -0.65 0.29 -1.08; In 0.08 2.13 -0.46; Ga 2.26 -0.38 1.03; In -1.51 0.35 2.11; O 2.08 -1.56 -0.43; O -1.73 2.07 0.76; In -0.03 0.02 -2.98; Ga 1.08 -3.14 -0.14; O 0.95 2.19 -2.44; O -0.20 -3.08 -1.45", "imaginary_wavenumber_cm⁻¹": 831}, "end": {"hydrogen_is": "a hydroxyl", "hydrogen": [{"nearest_O_Å": 0.974, "next_O_Å": 2.28, "between_those_O_Å": 2.82, "nearest_O's_metals": "Ga at 1.95 Å (4 O), In at 2.24 Å (6 O), In at 2.64 Å (5 O)", "Bader_charge_e": 0.58}]}, "end_over_the_start_eV": {"r²SCAN": 0.68, "HSE06": 0.67, "DD-PBE0": 0.68, "HISS": 0.73, "HSE06, relaxed": 0.66}, "barrier_eV": {"r²SCAN": 0.89, "HSE06": 0.89, "DD-PBE0": 0.92, "HISS": 1.05, "HSE06, relaxed": 0.89}, "barrier's_range_across_methods": {"eV": 0.16, "percent_of_their_mean": 17}, "zero-point_change_eV": -0.11, "rates": {"100 °C": {"prefactor_THz": 210.0, "log10_of_the_rate_per_second": {"r²SCAN": 2.2, "HSE06": 2.2, "DD-PBE0": 1.9, "HISS": 0.2, "HSE06, relaxed": 2.3}, "range_in_decades": 2.1, "H's_rate_over_D's": 3.9}, "250 °C": {"prefactor_THz": 67.0, "log10_of_the_rate_per_second": {"r²SCAN": 5.2, "HSE06": 5.2, "DD-PBE0": 4.9, "HISS": 3.7, "HSE06, relaxed": 5.2}, "range_in_decades": 1.5, "H's_rate_over_D's": 2.7}, "400 °C": {"prefactor_THz": 37.0, "log10_of_the_rate_per_second": {"r²SCAN": 6.9, "HSE06": 6.9, "DD-PBE0": 6.7, "HISS": 5.7, "HSE06, relaxed": 6.9}, "range_in_decades": 1.2, "H's_rate_over_D's": 2.2}}}, {"hop": "the proton moves to another O", "saddles_on_the_way": 1, "H_moves_Å": [2.61], "film's_change": {"furthest_move": "O by 0.78 Å", "move_over_0.5_Å": "1 O", "bonds_broken": "2 In–O"}, "saddle": {"its_unstable_mode_moves_most": "H", "hydrogen": [{"nearest_O_Å": 1.171, "next_O_Å": 1.29, "between_those_O_Å": 2.39, "nearest_O's_metals": "Ga at 1.89 Å (4 O), In at 2.12 Å (6 O), In at 2.15 Å (6 O)", "Bader_charge_e": 0.61}], "atoms_within_3.5_Å_of_the_moving_H_xyz": "H 0.00 0.00 0.00; O -0.02 0.89 0.76; O -0.57 -0.83 -0.82; In -1.71 1.31 -0.45; Ga -0.58 -0.27 2.15; Ga 0.48 -0.78 -2.32; O -0.02 -1.95 1.71; O -2.25 -0.30 1.29; In -1.73 -2.21 0.33; O 2.39 1.65 0.31; O 2.24 -0.52 -1.96; O -0.24 0.77 -2.98; In 0.67 2.93 0.78; O -0.39 2.95 -1.15", "imaginary_wavenumber_cm⁻¹": 964}, "end": {"hydrogen_is": "a hydroxyl", "hydrogen": [{"nearest_O_Å": 0.992, "next_O_Å": 1.74, "between_those_O_Å": 2.56, "nearest_O's_metals": "Ga at 1.88 Å (4 O), In at 2.22 Å (6 O), In at 2.45 Å (6 O)", "Bader_charge_e": 0.61}]}, "end_over_the_start_eV": {"r²SCAN": 1.25, "HSE06": 1.16, "DD-PBE0": 1.16, "HISS": 1.16, "HSE06, relaxed": 1.15}, "barrier_eV": {"r²SCAN": 1.67, "HSE06": 1.66, "DD-PBE0": 1.68, "HISS": 1.82, "HSE06, relaxed": 1.65}, "barrier's_range_across_methods": {"eV": 0.16, "percent_of_their_mean": 10}, "zero-point_change_eV": -0.1, "rates": {"100 °C": {"prefactor_THz": 120.0, "log10_of_the_rate_per_second": {"r²SCAN": -8.5, "HSE06": -8.3, "DD-PBE0": -8.6, "HISS": -10.4, "HSE06, relaxed": -8.2}, "range_in_decades": 2.2, "H's_rate_over_D's": 4.4}, "250 °C": {"prefactor_THz": 37.0, "log10_of_the_rate_per_second": {"r²SCAN": -2.5, "HSE06": -2.4, "DD-PBE0": -2.7, "HISS": -3.9, "HSE06, relaxed": -2.4}, "range_in_decades": 1.6, "H's_rate_over_D's": 2.8}, "400 °C": {"prefactor_THz": 20.0, "log10_of_the_rate_per_second": {"r²SCAN": 0.8, "HSE06": 0.9, "DD-PBE0": 0.7, "HISS": -0.3, "HSE06, relaxed": 0.9}, "range_in_decades": 1.2, "H's_rate_over_D's": 2.3}}}, {"hop": "the proton moves to another O", "saddles_on_the_way": 1, "H_moves_Å": [3.59], "film's_change": {"furthest_move": "O by 0.64 Å", "move_over_0.5_Å": "2 O"}, "saddle": {"its_unstable_mode_moves_most": "H", "hydrogen": [{"nearest_O_Å": 1.107, "next_O_Å": 1.32, "between_those_O_Å": 2.38, "nearest_O's_metals": "Ga at 1.88 Å (4 O), Ga at 1.91 Å (5 O), In at 2.52 Å (5 O)", "Bader_charge_e": 0.58}], "atoms_within_3.5_Å_of_the_moving_H_xyz": "H 0.00 0.00 0.00; O 0.50 0.97 -0.18; O -0.94 -0.81 0.46; In -0.47 0.32 2.05; Ga -1.00 1.66 -1.08; In -0.67 -1.70 -1.40; O -1.27 0.17 -2.20; Ga 2.31 1.04 -0.80; O -2.09 1.96 0.43; O 1.19 -2.42 -1.08; O 2.89 -0.53 0.02; O 0.79 1.75 2.73; Ga 2.38 -2.52 0.32", "imaginary_wavenumber_cm⁻¹": 318}, "end": {"hydrogen_is": "a hydroxyl", "hydrogen": [{"nearest_O_Å": 0.986, "next_O_Å": 1.88, "between_those_O_Å": 2.86, "nearest_O's_metals": "Ga at 1.96 Å (5 O), Ga at 1.98 Å (5 O), In at 2.39 Å (5 O)", "Bader_charge_e": 0.59}]}, "end_over_the_start_eV": {"r²SCAN": 1.41, "HSE06": 1.44, "DD-PBE0": 1.46, "HISS": 1.58, "HSE06, relaxed": 1.44}, "barrier_eV": {"r²SCAN": 1.73, "HSE06": 1.69, "DD-PBE0": 1.7, "HISS": 1.74, "HSE06, relaxed": 1.69}, "barrier's_range_across_methods": {"eV": 0.05, "percent_of_their_mean": 3}, "zero-point_change_eV": -0.06, "rates": {"100 °C": {"prefactor_THz": 40.0, "log10_of_the_rate_per_second": {"r²SCAN": -9.8, "HSE06": -9.2, "DD-PBE0": -9.4, "HISS": -10.0, "HSE06, relaxed": -9.2}, "range_in_decades": 0.7, "H's_rate_over_D's": 2.3}, "250 °C": {"prefactor_THz": 22.0, "log10_of_the_rate_per_second": {"r²SCAN": -3.4, "HSE06": -3.0, "DD-PBE0": -3.0, "HISS": -3.5, "HSE06, relaxed": -2.9}, "range_in_decades": 0.5, "H's_rate_over_D's": 1.9}, "400 °C": {"prefactor_THz": 16.0, "log10_of_the_rate_per_second": {"r²SCAN": 0.2, "HSE06": 0.5, "DD-PBE0": 0.5, "HISS": 0.1, "HSE06, relaxed": 0.5}, "range_in_decades": 0.4, "H's_rate_over_D's": 1.7}}}]}, {"charge": "−1", "start": {"hydrogen_is": "H on metal", "hydrogen": [{"nearest_O_Å": 2.406, "its_metals": "Ga at 1.62 Å (4 O), In at 2.04 Å (5 O)", "Bader_charge_e": -0.47}]}, "search": "64 relaxations at neighbouring places, 15 NEBs and 25 saddles", "ionising": "It can give electrons to the conduction band, as it becomes a hydroxyl. In r²SCAN the lowest such way found has its top 1.04 eV over the start. That is only an upper bound, and has no rate, since the band lies well over its true edge at this k-point.", "hops": [{"hop": "H moves among the metals", "saddles_on_the_way": 2, "H_moves_Å": [2.35], "film's_change": {"furthest_move": "O by 1.02 Å", "move_over_0.5_Å": "2 O", "bonds_broken": "2 In–O and 1 Ga–O", "bonds_made": "1 In–O"}, "saddle": {"its_unstable_mode_moves_most": "H", "hydrogen": [{"nearest_O_Å": 2.37, "its_metals": "In at 1.90 Å (5 O), Ga at 2.19 Å (4 O), In at 2.31 Å (5 O)", "Bader_charge_e": -0.48}], "atoms_within_3.5_Å_of_the_moving_H_xyz": "H 0.00 0.00 0.00; In -1.54 0.43 1.04; Ga 0.39 1.71 -1.31; In 1.60 -0.61 1.55; O -1.33 1.87 -0.58; O 0.22 0.69 2.42; O 2.20 -1.12 -0.58; O 0.13 -2.13 1.39; O 0.65 0.41 -2.53; O -0.77 -1.95 -1.70; Ga 0.99 -1.43 -2.08; Ga -0.75 -2.86 -0.08; O 2.16 1.99 -0.80; Ga 3.20 0.48 -0.63; O -3.43 0.13 -0.10", "imaginary_wavenumber_cm⁻¹": 153}, "end": {"hydrogen_is": "H on metal", "hydrogen": [{"nearest_O_Å": 2.264, "its_metals": "In at 1.77 Å (5 O), Ga at 1.90 Å (4 O)", "Bader_charge_e": -0.46}]}, "end_over_the_start_eV": {"r²SCAN": 0.15, "HSE06": -0.01, "DD-PBE0": -0.05, "HISS": -0.24, "HSE06, relaxed": 0.0}, "barrier_eV": {"r²SCAN": 0.4, "HSE06": 0.28, "DD-PBE0": 0.25, "HISS": 0.12, "HSE06, relaxed": 0.29}, "barrier's_range_across_methods": {"eV": 0.27, "percent_of_their_mean": 102}, "zero-point_change_eV": 0.0, "other_saddles_that_slow_it": [{"over_r²SCAN's_highest_eV": {"r²SCAN": -0.35, "HSE06": -0.24, "DD-PBE0": -0.21, "HISS": -0.11}, "imaginary_wavenumber_cm⁻¹": 64, "zero-point_change_eV": 0.0, "prefactor_THz": {"100 °C": 2.0, "250 °C": 2.1, "400 °C": 2.1}}], "rates": {"100 °C": {"prefactor_THz": 7.3, "log10_of_the_rate_per_second": {"r²SCAN": 7.5, "HSE06": 9.1, "DD-PBE0": 9.5, "HISS": 11.1, "HSE06, relaxed": 8.9}, "range_in_decades": 3.6, "H's_rate_over_D's": 1.4}, "250 °C": {"prefactor_THz": 7.1, "log10_of_the_rate_per_second": {"r²SCAN": 9.0, "HSE06": 10.2, "DD-PBE0": 10.5, "HISS": 11.5, "HSE06, relaxed": 10.0}, "range_in_decades": 2.5, "H's_rate_over_D's": 1.3}, "400 °C": {"prefactor_THz": 7.0, "log10_of_the_rate_per_second": {"r²SCAN": 9.9, "HSE06": 10.8, "DD-PBE0": 11.0, "HISS": 11.7, "HSE06, relaxed": 10.6}, "range_in_decades": 1.9, "H's_rate_over_D's": 1.2}}, "notes": ["Its rates, and H's over D's (in r²SCAN), count the other saddle given too, while the barrier and the prefactor beside them are those of r²SCAN's highest alone. A height over it is from single points at both saddles, as the search left them, with spin tested only at a narrow gap. Relaxed HSE06 takes HSE06's."]}, {"hop": "H moves among the metals", "saddles_on_the_way": 3, "H_moves_Å": [1.81], "film's_change": {"furthest_move": "O by 0.67 Å", "move_over_0.5_Å": "3 O", "bonds_broken": "1 In–O and 1 Ga–O", "bonds_made": "2 In–O and 1 Ga–O"}, "saddle": {"its_unstable_mode_moves_most": "H", "hydrogen": [{"nearest_O_Å": 2.489, "its_metals": "Ga at 1.71 Å (4 O)", "Bader_charge_e": -0.48}], "atoms_within_3.5_Å_of_the_moving_H_xyz": "H 0.00 0.00 0.00; Ga -0.75 0.03 1.53; Ga -0.08 -0.62 -2.41; O -0.61 -1.89 1.50; O -1.16 1.86 1.20; In -2.08 1.48 -0.62; O 1.85 1.90 0.20; O -1.76 -1.00 -1.72; O 1.71 -0.30 -2.05; O -2.65 -0.15 0.88; In -2.25 -2.04 0.03; In 0.96 -2.89 0.58; O 2.77 -1.78 0.19; O -0.16 0.34 3.30; In 0.17 3.28 0.64; O -0.58 0.97 -3.20; In 2.94 1.26 -1.40", "imaginary_wavenumber_cm⁻¹": 144}, "end": {"hydrogen_is": "H on metal", "hydrogen": [{"nearest_O_Å": 2.379, "its_metals": "Ga at 1.73 Å (4 O), In at 2.06 Å (5 O)", "Bader_charge_e": -0.46}]}, "end_over_the_start_eV": {"r²SCAN": 0.81, "HSE06": 0.84, "DD-PBE0": 0.85, "HISS": 0.9, "HSE06, relaxed": 0.83}, "barrier_eV": {"r²SCAN": 1.07, "HSE06": 1.06, "DD-PBE0": 1.06, "HISS": 1.06, "HSE06, relaxed": 1.06}, "barrier's_range_across_methods": {"eV": 0.01, "percent_of_their_mean": 1}, "zero-point_change_eV": -0.03, "rates": {"100 °C": {"prefactor_THz": 59.0, "log10_of_the_rate_per_second": {"r²SCAN": -0.7, "HSE06": -0.5, "DD-PBE0": -0.5, "HISS": -0.6, "HSE06, relaxed": -0.6}, "range_in_decades": 0.2, "H's_rate_over_D's": 1.4}, "250 °C": {"prefactor_THz": 49.0, "log10_of_the_rate_per_second": {"r²SCAN": 3.4, "HSE06": 3.5, "DD-PBE0": 3.5, "HISS": 3.4, "HSE06, relaxed": 3.5}, "range_in_decades": 0.1, "H's_rate_over_D's": 1.3}, "400 °C": {"prefactor_THz": 45.0, "log10_of_the_rate_per_second": {"r²SCAN": 5.6, "HSE06": 5.7, "DD-PBE0": 5.7, "HISS": 5.7, "HSE06, relaxed": 5.7}, "range_in_decades": 0.1, "H's_rate_over_D's": 1.2}}}]}], "note_on_the_runs": "A run of rough relaxations has up to four, with the time of all and the steps of the longest.", "run_times": ["rough r²SCAN relaxations of a search, in our DFT code, 22 runs (181 atoms): 123 to 665 s each on 8 vCPUs (AMD EPYC).", "rough r²SCAN bands, with their saddles and descents, in our DFT code, 61 runs (181 atoms): 236 to 3,684 s each on 8 vCPUs (AMD EPYC).", "r²SCAN saddle search and single point, in our DFT code, 6 runs (181 atoms): 294 to 542 s each on 8 vCPUs (AMD EPYC).", "single points in HSE06, DD-PBE0, HISS, with the search for lower states, in our DFT code, 10 runs (181 atoms): 39 to 59 s each on one H200.", "HSE06 saddle search and single point, in our DFT code, 5 runs (181 atoms): 29 to 35 s each on one H200.", "r²SCAN relaxation and single point, in our DFT code, 5 runs (181 atoms): 237 to 327 s each on 8 vCPUs (AMD EPYC).", "HSE06 relaxation and single point, in our DFT code, 5 runs (181 atoms): 21 to 28 s each on one H200.", "the whole cell's rough r²SCAN force constants, by finite differences, in our DFT code (181 atoms): 5,861 s on 16 vCPUs (AMD EPYC).", "the whole cell's rough r²SCAN force constants, by finite differences, in our DFT code, 6 runs (181 atoms): 184 to 218 s each on one H200.", "the whole cell's rough r²SCAN force constants, by finite differences, in our DFT code (181 atoms): 219 s on one H100.", "single points in r²SCAN, HSE06, DD-PBE0, HISS, with the search for lower states, in our DFT code, 2 runs (181 atoms): 47 to 57 s each on one H100."]}